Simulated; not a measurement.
{"formula": "Ti3PdIn2", "space_group": "P4/mmm", "property": "relaxed structure and formation energy", "method": {"name": "r²SCAN", "program": "dft", "known_error": "On alloys and other crystals with few anions or none in our tests, it missed measured formation enthalpies by 0.05 eV per atom and volumes by 1.5% on average. Its competing phases and elements may have used any of our builds. Put on one zero, their energies agreed within 0.13 meV per atom in nine of ten, but about one magnetic run in fifty ended in another state."}, "notes": ["A learned potential took the relaxation's first steps, and DFT finished it. No distortion of lower symmetry was looked for, except any that an order of spins or orbitals brings, so the crystal may be unstable against one.", "The hull is built from a list of measured and predicted phases of these elements, in the same method. Most of those were relaxed by a learned potential and then loosely by DFT, which in a few left the potential's cell as it was.", "In our tests the cohesive energies of 22 transition metals missed by 0.4 eV per atom on average, and a compound carries its elements' errors in proportion.", "The states at the Fermi level are averaged over about 0.1 eV.", "A label such as Ti1 counts that element's sites, in the structure's order.", "The formation energy is relative to ω-Ti (lower in r²SCAN than its usual form), fcc Pd (ferromagnetic in r²SCAN, unlike the real metal; the moments lower that metal by about 10 meV per Pd atom) and tetragonal In.", "Our list of phases has no other structure of this formula, so none was compared.", "r²SCAN can give a metal moments that are too large, or that the real one lacks, and can choose the wrong order."], "structure": {"cell": {"a": 2.945, "c": 12.474}, "sites": [["Ti", "1a", 0, 0, 0], ["Ti", "2g", 0, 0, 0.3539], ["Pd", "1d", 0.5, 0.5, 0.5], ["In", "2h", 0.5, 0.5, 0.1764]], "relaxed_in": "r²SCAN", "before_relaxation": {"source": "a calculated one from the Alexandria database", "space_group": "P4/mmm", "cell": {"a": 2.947, "c": 12.402}, "sites": [["Ti", "1a", 0, 0, 0], ["Ti", "2g", 0, 0, 0.3517], ["Pd", "1d", 0.5, 0.5, 0.5], ["In", "2h", 0.5, 0.5, 0.1755]]}}, "values": {"formation_energy_eV_per_atom": -0.355, "energy_above_hull_meV_per_atom": 19, "cohesive_energy_eV_per_atom": 4.18, "band_gap_eV": 0.0, "states_at_fermi_level_per_eV_per_atom": 0.49, "unenhanced_sommerfeld_coefficient_mJ_per_K2_per_mol_of_atoms": 1.16, "density_g_per_cm3": 7.36, "volume_Å3_per_atom": 18.03, "magnetic_order": "antiferromagnetic", "kind_of_order_is_decided_in_this_method": true, "net_moment_μB_per_formula_unit": 0.0, "dimensions_of_bonding": 3, "is_polar": false, "nearest_neighbours_Å": {"Ti–Pd": 2.77, "In–In": 2.95, "Ti–Ti": 2.95}, "neighbours": {"Ti1": "4 Ti at 2.95 Å and 8 In at 3.03 Å [cuboctahedron]", "Ti2": "4 Pd at 2.77 Å, 4 Ti at 2.95 Å and 4 In at 3.04 Å [cuboctahedron]", "Pd": "8 Ti at 2.77 Å and 4 Pd at 2.95 Å [cuboctahedron]", "In": "4 In at 2.95 Å and 8 Ti (4 at 3.03 and 4 at 3.04 Å) [cuboctahedron]"}, "lowest_mixture_of_other_formulas": [{"formula": "TiIn", "space_group": "P4/mmm", "share_of_atoms": 0.417, "formation_energy_eV_per_atom": -0.263, "structure_is_from": "the Materials Project"}, {"formula": "Ti3Pd2In3", "space_group": "P-62m", "share_of_atoms": 0.333, "formation_energy_eV_per_atom": -0.451, "structure_is_from": "OQMD"}, {"formula": "Ti2Pd", "space_group": "I4/mmm", "share_of_atoms": 0.25, "formation_energy_eV_per_atom": -0.453, "structure_is_from": "the Materials Project"}], "energy_above_that_mixture_meV_per_atom": 19}, "run_times": {"relaxation_and_ground_state": ["The learned potential PET-MAD, first guess at the structure, which DFT may not use (6 atoms): 18 s on 4 vCPUs (AMD EPYC).", "r²SCAN single point, 2 runs (spin-polarised): 41 s (12 atoms, 200 k-points, light settings) and 1.9 min (6 atoms, 98 k-points) on 4 vCPUs (AMD EPYC).", "r²SCAN relaxation (6 atoms, 324 k-points, spin-polarised, 6 steps): 34 s on 4 vCPUs (AMD EPYC).", "r²SCAN relaxation, 2 runs (12 atoms, spin-polarised, 5 steps): 20 s (162 k-points) and 33 s (392 k-points) on 16 vCPUs (AMD EPYC).", "r²SCAN single point, 12 runs: from 7 s (6 atoms, 392 k-points, light settings) to 41 s (6 atoms, 784 k-points, spin-polarised) on 4 vCPUs (AMD EPYC), summing to 4.7 min.", "r²SCAN single point, 5 runs (12 atoms, spin-polarised): from 10 s (200 k-points, light settings) to 25 s (392 k-points) on 16 vCPUs (AMD EPYC), summing to 66 s.", "r²SCAN single point with band energies (12 atoms, 392 k-points, bands at 126 k-points, spin-polarised): 30 s on 16 vCPUs (AMD EPYC).", "Together these used 72 vCPU-minutes."]}}